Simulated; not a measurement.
{"formula": "Cr2NiRh6", "space_group": "C2/m", "property": "orbital make-up of the electronic states", "method": {"name": "r²SCAN, with Löwdin's projections of the states", "program": "our DFT code", "known_error": "In our tests on 61 crystals, our DFT code and VASP agreed within 0.05 eV on a centre and 1 point on a share nine times in ten, but another choice of orbitals often changes a share by 10 to 60% of itself, and typically moves a centre by 0.1 eV, or by 0.3 for an early metal's d and 0.7 for a metal's p."}, "notes": ["Our DFT code projects the states on free atoms' orbitals, made orthogonal by Löwdin's method, and our own script averages over energy, so counts and shares are approximate.", "A shell's centre is the mean energy of the middle 80% of its filled states, over all its element's atoms, and its marks are the means around their 10% and 90% points. Its count includes its share of the bonds, so a formally empty shell has one too.", "Energies are from the Fermi level, and states are counted down to −12 eV, or −17 for Cr 3d. A shell may have gaps between its marks, so its centre is a mean and needn't be a level. Weight in a distant band can pull a mark far out, and the centre too.", "Densities of states are of both spins, and are converged to about 5%, except beside narrow peaks and in dips. Those at the Fermi level are averaged over about 0.1 eV, so beside a steep edge they take in its tail.", "The rest of the states lies in shells that aren't named, such as most elements' outer s, or in no orbital, as between the atoms. Most metals' empty p shells aren't projected on, so their neighbours' counts and shares take in part of that weight.", "The remaining notes are on the crystal's structure and ground state.", "r²SCAN puts the magnetic metals Cr, Fe and Co too low in energy beside many of their compounds, so one that has been made can seem unstable, most of all where that element is among its competing phases.", "r²SCAN can give a metal moments that are too large, or that the real one lacks, and can choose the wrong order."], "structure": {"cell": {"a": 8.35, "b": 3.794, "c": 7.952, "beta": 107.45}, "sites": [["Cr", "4i", 0.3338, 0, 0.7812], ["Ni", "2a", 0, 0, 0], ["Rh", "4i", 0.0009, 0, 0.3299], ["Rh", "4i", 0.3322, 0, 0.4429], ["Rh", "4i", 0.3355, 0, 0.1065]], "relaxed_in": "r²SCAN", "starting_structure": "a calculated one from the Alexandria database"}, "values": {"filled_shells": {"Cr 3d": {"electrons_per_atom": 4.9, "centre_eV": -2.36, "lower_mark_eV": -4.8, "upper_mark_eV": -0.5}, "Ni 3d": {"electrons_per_atom": 8.7, "centre_eV": -2.14, "lower_mark_eV": -4.1, "upper_mark_eV": -0.7}, "Rh 4d": {"electrons_per_atom": 8.2, "centre_eV": -3.03, "lower_mark_eV": -5.2, "upper_mark_eV": -0.7}}, "states_at_the_fermi_level_per_eV_per_atom": 0.93, "mean_states_per_eV_per_atom_in_ranges_from_the_fermi_level": {"−1.5 to 0 eV": 1.34, "−0.3 to 0 eV": 1.0, "0 to 0.3 eV": 0.92, "0 to 1.5 eV": 0.94}, "shares_at_the_fermi_level_percent": {"Rh 4d": 58, "Cr 3d": 21, "Ni 3d": 12, "the rest": 9}, "states_at_the_fermi_level_per_eV_per_atom_of_its_element": {"Cr 3d": 0.86, "Ni 3d": 1.03, "Rh 4d": 0.81}}, "ground_state": {"method": "r²SCAN", "program": "our DFT code", "energy_above_hull_meV_per_atom": 64, "magnetic_order": "ferrimagnetic"}, "notes_on_the_results": {"notes": ["Within 1.5 eV of the Fermi level the density of states, per eV and atom and averaged over about 0.1 eV, is highest (1.67) at −1.10 eV. Within 1.5 eV of the Fermi level it is lowest (0.40) at the upper end of that range."]}, "run_times": {"this_property": ["Our DFT code, r²SCAN single point with density of states (9 atoms, 500 k-points, 3,249-point k-mesh for the density of states, spin-polarised): 2.5 min on 16 vCPUs (Intel Xeon)."]}}